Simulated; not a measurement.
{"formula": "La2Ir2Cu", "space_group": "C2/c", "property": "relaxed structure and formation energy", "method": {"name": "r²SCAN", "program": "our DFT code", "known_error": "On alloys and other crystals with few anions or none in our tests, it missed measured formation enthalpies by 0.05 eV per atom and volumes by 1.5% on average. Its competing phases and elements may have used any of our builds. Put on one zero, their energies agreed within 0.13 meV per atom in nine of ten, but about one magnetic run in fifty ended in another state."}, "notes": ["A learned potential took the relaxation's first steps, and DFT finished it. No distortion of lower symmetry was looked for, except any that an order of spins or orbitals brings, so the crystal may be unstable against one.", "The values with spin–orbit coupling rest on a further run, with no atom moved. All the others leave it out. In our tests on six compounds, our DFT code and VASP differed by 0.01 eV per atom on average in the coupling's effect on the formation energy.", "The hull is built from a list of measured and predicted phases of these elements, in the same method. Most of those were relaxed by a learned potential and then loosely by DFT, which in a few left the potential's cell as it was.", "In our tests the cohesive energies of 22 transition metals missed by 0.4 eV per atom on average, and a compound carries its elements' errors in proportion.", "The states at the Fermi level are averaged over about 0.1 eV.", "The formation energy is relative to double hcp La, fcc Ir and fcc Cu."], "structure": {"cell": {"a": 9.822, "b": 5.578, "c": 8.224, "beta": 107.08}, "sites": [["La", "8f", 0.1475, 0.1486, 0.1499], ["Ir", "8f", 0.1318, 0.3555, 0.5196], ["Cu", "4e", 0, 0.6306, 0.25]], "relaxed_in": "r²SCAN", "before_relaxation": {"source": "a calculated one from the Alexandria database", "space_group": "C2/c", "cell": {"a": 9.925, "b": 5.593, "c": 8.232, "beta": 106.84}, "sites": [["La", "8f", 0.1472, 0.1479, 0.1496], ["Ir", "8f", 0.132, 0.3564, 0.5183], ["Cu", "4e", 0, 0.6347, 0.25]]}}, "values": {"formation_energy_eV_per_atom": -0.604, "energy_above_hull_meV_per_atom": 46, "cohesive_energy_eV_per_atom": 5.8, "band_gap_eV": 0.0, "states_at_fermi_level_per_eV_per_atom": 0.57, "unenhanced_sommerfeld_coefficient_mJ_per_K2_per_mol_of_atoms": 1.34, "density_g_per_cm3": 11.19, "volume_Å3_per_atom": 21.53, "magnetic_order": "none", "formation_energy_with_spin_orbit_eV_per_atom": -0.588, "band_gap_with_spin_orbit_eV": 0.0, "states_at_fermi_level_with_spin_orbit_per_eV_per_atom": 0.54, "dimensions_of_bonding": 3, "is_polar": false, "nearest_neighbours_Å": {"Ir–Cu": 2.59, "La–Ir": 2.92}, "neighbours": {"La": "6 Ir at 2.92 to 3.33 Å, 4 Cu at 3.27 to 3.44 Å and 5 La at 3.55 to 3.79 Å", "Ir": "2 Cu at 2.59 and 2.69 Å, 2 Ir at 2.71 and 2.99 Å and 6 La at 2.92 to 3.33 Å", "Cu": "4 Ir (2 at 2.59 and 2 at 2.69 Å) and 8 La at 3.27 to 3.44 Å [distorted icosahedron]"}, "lowest_mixture_of_other_formulas": [{"formula": "LaIr", "space_group": "P6_3/mmc", "share_of_atoms": 0.7, "formation_energy_eV_per_atom": -0.8, "structure_is_from": "Alexandria"}, {"formula": "LaIrCu4", "space_group": "Cmmm", "share_of_atoms": 0.3, "formation_energy_eV_per_atom": -0.301, "structure_is_by_analogy": true}], "energy_above_that_mixture_meV_per_atom": 46}, "notes_on_the_results": {"notes": ["Another structure of this formula, one from Alexandria in space group Immm, lies 15 meV per atom below the crystal. That structure has a formation energy of −0.619 eV per atom and 21.4 Å³ per atom, and is listed with 5 atoms in its primitive cell. On its own mesh of k-points, that structure's gap is zero in r²SCAN.", "No lower state came from starting with parallel or opposed spins."]}, "run_times": {"relaxation_and_ground_state": ["The learned potential PET-MAD, first guess at the structure, which DFT may not use (10 atoms): 11 s on 4 vCPUs (AMD EPYC).", "Our DFT code, r²SCAN single point, 2 runs (10 atoms): 24 s (64 k-points, spin-polarised) and 37 s (192 k-points, light settings) on 4 vCPUs (AMD EPYC).", "Our DFT code, r²SCAN single point, 9 runs: from 9 s (10 atoms, 192 k-points, spin-polarised, light settings) to 29 s (20 atoms, 96 k-points, spin-polarised, light settings) on 16 vCPUs, summing to 2.8 min.", "Our DFT code, r²SCAN relaxation (10 atoms, 192 k-points, 7 steps): 17 s on 16 vCPUs (AMD EPYC).", "Our DFT code, r²SCAN single point with band energies (10 atoms, 240 k-points, bands at 297 k-points): 36 s on 16 vCPUs (Intel Xeon).", "Our DFT code, r²SCAN single point with density of states (10 atoms, 98 k-points, 784-point k-mesh for the density of states): 18 s on 16 vCPUs (AMD EPYC).", "Our DFT code, r²SCAN+SOC single point with density of states (10 atoms, 98 k-points, 784-point k-mesh for the density of states): 75 s on 16 vCPUs (Intel Xeon).", "Together these used 89 vCPU-minutes."]}}